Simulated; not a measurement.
{"film": "amorphous In–Ga–Zn oxide (In:Ga:Zn = 3:1:2)", "defect": "one H in an oxygen vacancy", "method": "Plane-wave PAW DFT in VASP 6.6.1, with the potentials In_d, Ga_d_GW, Zn, O and H, at 450 eV, in a periodic amorphous cell of about 72 metal atoms, made self-consistent at the one k-point (¼, ¼, ¼). Each run begins with a rough one in PBEsol, which in a charged cell gives a BRMIX warning, as it starts from neutral atoms. Every run is a single point at a structure that r²SCAN relaxed in our DFT code, in a cell that a learned potential had quenched. A defect's structure is a minimum from a search about one site. It needn't be the lowest there, nor its charge the stable one. The cell has one defect for about 100 O, and a uniform background cancels any charge. Its O are matched to the perfect film's by the least movement, which also names any vacant site, and a distance from the defect is from the nearest of that site and its H. r²SCAN and LAK are meta-GGAs, and HSE06 is a screened hybrid. A quadrupole coupling, as NMR sees it, is C_Q = eQV_zz/h, where V_zz is the largest principal value in size of the electric field gradient at the nucleus, with the atoms at rest and no spin. η is that tensor's asymmetry, from 0 to 1, and near 1 the sign of C_Q means little. Q is 2.85783 for ²H, −25.58 for ¹⁷O, 772 for ¹¹⁵In, 107 for ⁷¹Ga and 122 for ⁶⁷Zn, in mb (Pyykkö, Mol. Phys. 116, 1328, 2018), the last good to 8%. The cores are frozen, so their polarisation is left out. The atoms described are any H, any hydroxyl's O, the nearest metal to any H on metal and, where electrons are trapped, the nearby metal or pair of metals whose spheres gain most s electrons in r²SCAN. Beside an H, those must also match the metals that hold the electrons in our DFT code. If that leaves no O or no metal, the most changed one is added, which is that within 4 Å whose 1s level the defect moves most, up or down. In, Ga and Zn count as bonded to O within 2.65, 2.35 and 2.5 Å, and to H within 2.45, 2.2 and 2.25, and H to O within 1.3.", "film's_making": "The film is modelled by 7 cubic, periodic and stoichiometric cells of 168 atoms, with no surface and no hydrogen of their own. A learned potential cooled each from a melt, at 10 K/ps from 1,900 to 700 K, at no pressure. 1 more of this film's cells was dropped for beginning to crystallise. r²SCAN relaxed the cells to zero pressure, though a cube keeps a shear stress of about 1 GPa, and aged them: it put a vacancy (neutral, and +2) or a proton at each O, or a hydride beside each metal atom, relaxed, undid that and relaxed again, and kept any form that was over 0.04 eV lower with no O–O or metal–metal bond. A wider search can still find lower ones. A sputtered or ALD film isn't made so, and its structure may differ.", "known_errors": "Against PySCF's r²SCAN with all electrons in 11 small molecules, the gradients at In, Ga and Zn were on average 10 to 12% too small with the usual potentials, and 2 to 4% with semicore ones, which free the next s and p shells. With either they were about 4% too small at O, and 3% too large at H. In four cells of amorphous InGaZnO₄, semicore potentials raised In's by 10%, Ga's by 9% and Zn's by 4%. No value here is corrected for that. In five defects' cells with the usual potentials, a cutoff of 600 eV or four k-points moved an element's in r²SCAN by under 1% on average. No larger cell was tried, and no second code has repeated a film.", "lab_check": "Against seven measured couplings of Zn, Ga and O in crystalline oxides and hydroxides, r²SCAN's median miss was 20%, which misses our bar of 15%, LAK's 20% and HSE06's 18%. r²SCAN's were 20 to 26% too small at three Ga, 43% at the one Zn, and up to 17% too large at three O. With semicore potentials, which we tried afterwards, its median miss was 18%. We found none at In or H, or in a film.", "series": "Quadrupole couplings: single H atoms in oxygen vacancies in amorphous In–Ga–Zn oxide (In:Ga:Zn = 3:1:2)", "cell": {"name": "cell 4, site 73", "atoms_with_no_defect": "In36 Ga12 Zn24 O96", "side_Å": 12.93, "film's_density_g/cm³": 6.19}, "charge": "−1", "hydrogen_is": "H on metal", "metals_about_the_vacant_site_in_the_perfect_film": "In2GaZn", "atoms_within_4_Å_of_the_defect_or_described_below,_by_their_numbers_in_this_cell,_xyz_in_Å": "the vacant site: 0.07 0.47 -0.39; H 167: 0.00 0.00 0.00; Zn 49: -0.86 -1.21 -0.67; Ga 45: -0.94 1.21 1.14; In 24: 2.16 0.61 -0.61; O 76: 0.84 0.58 -2.35; O 131: 0.35 2.46 0.73; In 3: -1.17 1.42 -2.16; O 96: -0.44 -0.12 2.38; O 155: -2.29 1.32 -0.19; O 156: -1.86 -0.65 -2.25; O 161: 0.16 -2.85 -0.72; O 137: 2.50 0.70 1.60; O 141: 2.60 -1.53 -0.53; O 148: -2.44 -1.80 0.49; Ga 47: 0.30 3.84 -0.50; O 153: 0.23 3.28 -2.27; In 33: 1.55 -0.55 3.15; In 31: -1.89 -1.58 2.59; Zn 57: -3.58 -0.34 -0.33; O 163: -2.05 2.01 2.47; Zn 67: -0.72 -0.60 -3.97; Ga 37: 1.88 -3.15 -1.46; In 18: 4.16 -1.17 -2.00", "about_this_form": ["A wider search in r²SCAN has since found a lower form at this site and charge.", "In r²SCAN this form's highest filled level lies over the conduction edge or within 0.3 eV of it, so in a larger cell the band may take its electrons.", "The perfect film here is a lower form of the cell, to which the search for this defect led.", "Its H is bonded as at charge +1, and metals nearby trap the two further electrons. Except in Ga-rich films with no In, such forms nearly always lie over their site's form at +1 in HSE06, even with the Fermi level at the conduction edge."], "nuclei": [{"nucleus": "²H of atom 167", "is": "an H on metal", "neighbours_(and_how_many_O_each_metal_has)": "Zn at 1.63 Å (3 O), Ga at 1.91 Å (4 O), In at 2.33 Å (3 O); nearest O at 2.43 and 2.56 Å", "C_Q_MHz": {"r²SCAN": 0.05, "LAK": 0.051, "HSE06": 0.052}, "η": {"r²SCAN": 0.69, "LAK": 0.7, "HSE06": 0.72}}, {"nucleus": "¹⁷O of atom 155", "is": "the most changed O within 4 Å", "neighbours_(and_how_many_O_each_metal_has)": "Ga at 1.90 Å (4 O), Zn at 2.11 Å (4 O), In at 2.25 Å (5 O), In at 2.26 Å (6 O)", "from_the_defect_Å": 2.52, "in_the_perfect_film": "Ga at 1.91 Å (5 O), Zn at 2.11 Å (5 O), In at 2.18 Å (5 O), In at 2.33 Å (6 O)", "moved_from_there_Å": 0.18, "in_the_perfect_film_in_r²SCAN": {"C_Q_MHz": 2.54, "η": 0.24}, "C_Q_MHz": {"r²SCAN": 1.42, "LAK": 1.38, "HSE06": 1.42}, "η": {"r²SCAN": 0.83, "LAK": 0.84, "HSE06": 0.89}}, {"nucleus": "⁶⁷Zn of atom 49", "is": "the nearest metal to an H on metal", "neighbours": "O at 1.93, 1.95 and 2.04 Å; H at 1.63 Å; nearest metal Zn at 2.88 Å", "from_the_defect_Å": 1.63, "in_the_perfect_film": "O at 1.92, 1.98, 1.98 and 2.00 Å; nearest metal Zn at 2.84 Å", "moved_from_there_Å": 0.13, "in_the_perfect_film_in_r²SCAN": {"C_Q_MHz": 16.9, "η": 0.48}, "C_Q_MHz": {"r²SCAN": 14.9, "LAK": 15.1, "HSE06": 15.4}, "η": {"r²SCAN": 0.44, "LAK": 0.41, "HSE06": 0.41}}, {"nucleus": "¹¹⁵In of atom 24", "is": "a metal with a share of the trapped electrons", "neighbours": "O at 2.19, 2.19 and 2.23 Å; H at 2.33 Å; nearest metal In at 3.02 Å", "from_the_defect_Å": 2.1, "in_the_perfect_film": "O at 2.08, 2.09, 2.09, 2.16 and 2.47 Å; nearest metal In at 3.14 Å", "moved_from_there_Å": 0.28, "s_electrons_gained_in_r²SCAN": 0.16, "in_the_perfect_film_in_r²SCAN": {"C_Q_MHz": -217, "η": 0.43}, "C_Q_MHz": {"r²SCAN": -156, "LAK": 148, "HSE06": -161}, "η": {"r²SCAN": 0.88, "LAK": 0.97, "HSE06": 0.95}}, {"nucleus": "¹¹⁵In of atom 18", "is": "a metal with a share of the trapped electrons", "neighbours": "O at 2.06, 2.07, 2.17, 2.26 and 2.27 Å; nearest metal In at 3.02 Å", "from_the_defect_Å": 4.7, "in_the_perfect_film": "O at 2.06, 2.10, 2.18, 2.22, 2.23 and 2.32 Å; nearest metal Zn at 3.06 Å", "moved_from_there_Å": 0.13, "s_electrons_gained_in_r²SCAN": 0.05, "in_the_perfect_film_in_r²SCAN": {"C_Q_MHz": 185, "η": 0.79}, "C_Q_MHz": {"r²SCAN": -192, "LAK": -185, "HSE06": -201}, "η": {"r²SCAN": 0.55, "LAK": 0.6, "HSE06": 0.53}}], "other_atoms_within_4_Å": {"columns": "the atom (and its neighbours), its distance from the defect in Å, C_Q in MHz in the perfect film in r²SCAN, the same here in r²SCAN, LAK and HSE06, and η here in r²SCAN", "rows": ["Ga 45 (4 O and 1 H, was 5 O) 1.91 -2.3 9.6 9.8 10.1 0.88", "O 76 (In3, was In3Zn) 2.11 3.45 3.07 2.78 3.16 0.71", "O 131 (InGa2) 2.29 5.23 -4.58 -4.39 -4.76 0.82", "In 3 (6 O) 2.36 193 185 184 196 0.87", "O 96 (In2Ga) 2.43 5.05 5.19 4.89 5.41 0.27", "O 156 (InZn3, was InZn4) 2.91 0.74 1.66 1.50 1.78 0.77", "O 161 (InGa2Zn) 2.94 3.03 2.56 2.49 2.64 0.76", "O 137 (In4) 3.05 -1.96 -2.12 1.97 2.13 0.98", "O 141 (In3Ga) 3.06 -2.29 -1.20 -1.06 -1.03 0.59", "O 148 (In2Zn2) 3.07 -2.95 -2.90 -2.77 -3.02 0.63", "Ga 47 (4 O) 3.38 23.8 18.6 18.9 19.4 0.86", "O 153 (In3Ga) 3.38 -3.02 -2.96 -2.89 -3.00 0.63", "In 33 (6 O) 3.55 246 195 194 207 0.06", "In 31 (5 O) 3.58 -190 -176 -175 -185 0.44", "Zn 57 (4 O, was 5 O) 3.61 18.3 18.8 19.2 19.1 0.35", "O 163 (InGaZn2) 3.79 2.15 2.38 2.20 2.51 0.34", "Zn 67 (4 O) 3.82 21.8 -19.9 -20.2 -20.8 0.32", "Ga 37 (5 O) 3.95 -23.8 -22.9 -23.0 -23.7 0.61"]}, "run_times": ["r²SCAN ground state, with core levels and field gradients, in VASP, 2 runs (168 atoms): 355 to 865 s each on 16 vCPUs (AMD EPYC).", "LAK ground state, with core levels and field gradients, in VASP (168 atoms): 1,022 s on 16 vCPUs (AMD EPYC).", "HSE06 ground state, with core levels and field gradients, in VASP (168 atoms): 2,872 s on 16 vCPUs (Intel Xeon)."]}